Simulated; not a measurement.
{"formula": "Rh3Ir4Pt2", "space_group": "C2/m", "property": "optical response and colour of a metal", "method": {"name": "r²SCAN", "program": "dft", "known_error": "In our tests on 21 metals, its reflectance near 633 nm missed the measured one by 4 percentage points in the median, but by 19 to 28 in copper, TiN and AuAl₂, and in an earlier test by 38 in VN."}, "notes": ["The spectrum is that of independent particles, without local fields or spin–orbit coupling. The free electrons' damping isn't calculated, but taken as 0.1 eV. The transitions between bands are smeared by 0.1 eV, and their lifetimes, which would smooth peaks and dips, are left out.", "A reflectance is a flat surface's at normal incidence, and the colour is that of its mirror reflection in daylight. They and ε are means over polarisations. The film is free-standing and has that mean ε, and the sunlight is AM1.5G. The sphere is far smaller than the wavelength, and a value for a range is a mean over photon energy.", "The lowest plasmon is taken as the first energy at which ε₁ rises through zero with an ε₂ under 2, or under 5 if that zero is sharp."], "values": {"unscreened_plasma_energy_of_free_electrons_eV": 6.81, "least_unscreened_plasma_energy_over_polarisations_eV": 6.27, "polarisation_of_plasmon_and_onset": "in the direction in which the crystal conducts best", "lowest_plasmon_eV": null, "interband_onset_eV": null, "reflectance_percent": {"450 nm": 76, "550 nm": 78, "633 nm": 78, "650 nm": 78}, "permittivity_at_633_nm": {"ε1": -29, "ε2": 35}, "interband_ε2": {"0.5 eV": 231, "0.75 eV": 114, "1 eV": 71, "1.25 eV": 54, "1.5 eV": 44, "2 eV": 34, "3 eV": 16, "5 eV": 4.4}, "plasmonic_quality_−ε1/ε2_at_633_nm": 0.84, "colour_CIELAB": {"L*": 91, "a*": -1, "b*": 1, "C*": 2}, "sunlight_absorbed_by_an_opaque_piece_percent": 19, "daylight_through_a_10_nm_film_percent": 10, "width_of_hyperbolic_range_eV": 0.0, "absorption_of_a_small_sphere_in_water_um2_per_um3": {"400 to 700 nm": 7.0, "700 to 1350 nm": 1.6}, "mean_interband_ε2_from_800_to_2500_nm": 89}, "structure": {"cell": {"a": 11.538, "b": 3.845, "c": 6.103, "beta": 108.35}, "sites": [["Rh", "2a", 0, 0, 0], ["Rh", "4i", 0.109, 0, 0.6596], ["Ir", "4i", 0.2219, 0, 0.3428], ["Ir", "4i", 0.4425, 0, 0.6595], ["Pt", "4i", 0.3351, 0, 0.0004]], "relaxed_in": "r²SCAN", "starting_structure": "a calculated one from the Alexandria database"}, "ground_state": {"method": "r²SCAN", "program": "dft", "energy_above_hull_meV_per_atom": 26, "magnetic_order": "none"}, "notes_on_the_results": {"notes": ["The free electrons' plasma energy is 6.81 eV (7.2 at 23° from a, 6.9 along b and 6.3 at 41° from c). The plasmon is given for light polarised in the direction in which the crystal conducts best. That polarisation's ε₁ first rises through zero at 8.51 eV, but with an ε₂ of 3.1 that is too damped to count as a plasmon. With such a loss a zero counts only if its width is under a fifth of its energy, and this one's width is 7.50 eV. That polarisation has no plasmon up to 24 eV.", "For light polarised in the direction in which the crystal conducts best, the ε₂ of the transitions between bands is already over 1 at 0.3 eV, the lowest energy that is looked at, so no onset is given.", "The absorption of a small sphere of it in water has no strong, clear peak between 0.5 and 5 eV, but rises to 72 μm² per μm³ by 5 eV. The sphere's plasmon needs ε₁ near −3.5 and a small ε₂."]}, "run_times": {"this_property": ["r²SCAN single point with independent-particle optics (9 atoms, 525 k-points, 166 bands, k·p interpolation between the k-points): 7.5 min on 4 vCPUs (Intel Xeon)."]}}